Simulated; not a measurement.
{"step": "Ni(Me-amd)2* → Ni(CH3NC(CH3)NCH2)(Me-amd)* + H*", "covered_by": "CH3CH(CH2)CH3*, 3 in the cell, or 1.8 a nm²", "abbreviations": {"CH3CH(CH2)CH3": "isobutyl, C4H9", "Me-amd": "N,N'-dimethylacetamidinate, C4H9N2"}, "face": "NiAl(110)", "about": "Part of a network of reactions for the thermal atomic layer deposition of NiAl on itself. The slab was cut from the crystal at rev-vdW-DF2's lattice (a = 2.881 Å), and is 6.2 Å thick, with its lowest 50% of atoms held and Al and Ni outermost. In rev-vdW-DF2 it had the lowest surface energy of 8 endings of 5 low-index faces that aren't polar, each in its smallest cell, at chemical potentials midway between those of the film's equilibria with its two neighbouring solids. In rev-vdW-DF2's tests of this slab with Cl, CO and an adatom, a finer k-mesh than the energies' moved an energy of adsorption by up to 0.02 eV (1.2%), a wider cell (where the site was the same) by 0.01 eV (1.1%), and more held layers by 0.04 eV (2.9%), where the percentages are of those energies' mean size.", "method": "Plane-wave PAW DFT in our DFT code. rev-vdW-DF2 made the structures and vibrations, from starts that learned potentials proposed, and r²SCAN+rVV10, optB88-vdW and RPBE are single points on those structures. optB88-vdW is close kin to rev-vdW-DF2, so their agreement shows little. RPBE has no dispersion, so it binds large fragments too weakly, to the slab and to each other. A star marks what is adsorbed. Energies are electronic, with no zero-point energy unless they say so. PET-MAD ran with D3 dispersion. The slab is Al56Ni56, with its lowest 56 atoms held, in a cell of 1.64 nm² by 25 Å, with a dipole correction. Its k-mesh is 2×2 shifted for structures and 3×3 for energies, which are extrapolated from a Gaussian smearing of 0.2 eV. Each energy had a search for lower electronic states. rev-vdW-DF2's also tested for a magnet, and the other methods have spin only where it found one. In a bond or a structure the slab's atoms are marked (s) and the layer's (l), and z is from the slab's highest atom under the layer alone. Atoms count as bonded within 1.22 times the sum of their covalent radii plus 0.1 Å, and hollows of different stacking aren't told apart. Wavenumbers are with the slab held still, so by the reduced mass the stretch of a bond to one of its atoms is too low, by up to about half where that atom is much the lighter. The layer is held still too, so the stretch of a heavy atom's bond to one of its light atoms can be several times too low. The layer's copies are spectators, and whatever the equation names is added to them. Every structure has that same count, which stay whole on the slab but are arranged anew, and its energy is taken against the layer alone, as its own search arranged it, which needn't be the lowest way. What is added can squeeze the spectators into the rest of a small cell, which can cost more than on a wide face at this coverage. Only a metal atom that is added, bare or in a complex, may bond to spectators, and not if one of its ligands is their like. Any other bond to one counts as another species, and so as another step. Whether such a layer would form, or last at a process's temperature, isn't tested here. Each reactant and product is at its lowest found, in a cell of its own with the whole layer. But Ni(Me-amd)2* was sought by landing the free molecule, so a lower form may lie behind a barrier. A path may pass through such a form, and the values still count from the given one.", "the_layer_alone_in_rev-vdW-DF2": {"copies_by_their_bonds": {"C to 1 Al": 2, "C to 1 Al and 1 Ni": 1}}, "search": "The learned potential PET-MAD began 18 scans and 40 guesses with the bonds half made, tried tops in 112 further arrangements of the spectators, and refined the lowest. A further search put DFT's top on the clean face among the spectators. Another search began from a low pose of Ni(Me-amd)2* that DFT had relaxed. DFT tried only the lowest few paths, and a lower one may exist. Moves between sites, of the spectators too, are taken to be faster than the step.", "known_errors": ["Against 15 barriers of small molecules on Ru, Rh, Ir and NiAl, derived from measurements (three are those of functionals that match molecular beams, one of them RPBE), the mean absolute error was 0.41 eV (46% of the mean size) in rev-vdW-DF2, 0.50 (55%) in r²SCAN+rVV10, 0.35 (39%) in optB88-vdW and 0.16 (18%) in RPBE. On average rev-vdW-DF2 put the 7 from the gas 0.56 eV (77%) too low, the 5 splittings on the surface 0.29 eV (31%) too low and the 3 recombinations 0.28 eV (22%) too high. In rev-vdW-DF2, 29 differences between them of over 0.2 eV (0.87 on average) were 58% off, and 86% had the right sign. So rev-vdW-DF2 missed our pass mark (0.2 eV and 25%, with differences under 50% off and 85% right in sign). RPBE met it. Trends between faces are barely tested. No measured case had a halogen, a precursor or a large ligand, or was on Mo or a silicide.", "In all 26 whole reactions that were checked against tabulated enthalpies (of metal halides, carbonyls and RuO₄), all four methods put the way from the gaseous precursor to the film too far uphill, by a mean 1.6 to 1.9 eV a molecule (47% to 57% of the mean size). Their spread doesn't show this error, and how it's shared among the steps is unknown.", "That check is of clean faces. Among spectators only two values were checked, water's binding among O on Ru and CO's barrier to burning among O on Rh (with 0.44 of a layer, against the measured 0.5), and the mean absolute error was 0.18 eV (20% of the mean size) in rev-vdW-DF2, 0.33 (37%) in r²SCAN+rVV10, 0.18 (21%) in optB88-vdW and 0.27 (30%) in RPBE. These are too few for a pass.", "A lower arrangement may exist. A fragment that is no step's reactant has seldom had such a start.", "Of 161 random states and tops on covered faces, a search twice as long from another seed found one lower by over 0.1 eV for 29 (18%), by 1.12 eV at most, and only a higher one for 25. It found one for 1 of the 2 that had none.", "In 14 random cases with no spin in the narrower cells, VASP's r²SCAN+rVV10 gave the saddles' heights over their two ends within 0.008 eV of this program's on average (1.0% of their mean size), and 0.04 eV at worst."], "outcome": "The top is a saddle that was converged on DFT's forces, with a negative curvature along its mode. DFT relaxations from its two sides gave the structures before and after it. Those could stop at 0.05 eV/Å, so either may be a shelf and no true minimum.", "top_above_the_reactants_eV": {"covered": {"rev-vdW-DF2": 0.98, "r²SCAN+rVV10": 0.78, "optB88-vdW": 1.19}, "clean": {"rev-vdW-DF2": 1.11, "r²SCAN+rVV10": 0.97, "optB88-vdW": 1.26, "RPBE": 1.54}}, "top_above_the_free_molecule_eV": {"covered": {"rev-vdW-DF2": -2.38, "r²SCAN+rVV10": -2.36, "optB88-vdW": -2.67, "RPBE": 0.69, "range": "3.36 eV, 166% of their mean size (0.31 eV without RPBE)", "signs": "differ, but only by RPBE's"}, "clean": {"rev-vdW-DF2": -2.23, "r²SCAN+rVV10": -2.48, "optB88-vdW": -2.25, "RPBE": 0.56}}, "rise_of_the_top_from_the_clean_face_eV": {"rev-vdW-DF2": -0.15, "r²SCAN+rVV10": 0.12, "optB88-vdW": -0.42, "RPBE": 0.13, "range": "0.55 eV, 268% of their mean size (0.54 eV without RPBE)", "signs": "differ"}, "entrance": "PET-MAD pressed the molecule through the layer onto the slab and lifted it off in several ways, and DFT relaxed only the highest point of the lowest one or two, with the height of its centre held and springs that keep its bonds from stretching far, which can raise it. A point whose layer then moved by over 0.8 Å is passed over, so the easiest way in may be lower. It lay 6.5 Å from the slab, and at -0.15 eV against the free molecule in rev-vdW-DF2. So no clear barrier over the gas was seen, but the potential may hide one further in. The layer moved by up to 0.5 Å in that relaxation, so a point further in may lie higher.", "rates": {"about": "By transition-state theory, at kT/h over the highest in free energy of the top and the two sides, with no tunnelling, diffusion or count of equivalent paths. Where two fragments meet, a constant is per site, and is to be multiplied by both coverages. The adsorbate's atoms vibrate harmonically on a rigid slab, with imaginary modes and those under 50 cm⁻¹ raised to that, which understates the entropy of what is loosely bound. They leave out the layer's own vibrations and the entropy of its arrangements. The products apart have no energy here, so no rise to them is counted.", "°C": [200, 300, 400], "forward": {"rev-vdW-DF2_zero_point_change_to_the_top_eV": -0.21, "rev-vdW-DF2_prefactor_over_the_top_at_300_°C_per_s": "2.3e+12", "log10_rate_constant_per_s": {"rev-vdW-DF2": [4.2, 5.6, 6.7], "r²SCAN+rVV10": [6.2, 7.4, 8.2], "optB88-vdW": [1.9, 3.8, 5.1], "RPBE": [-2.0, 0.6, 2.4], "range": [8.2, 6.8, 5.8], "range_without_RPBE": [4.3, 3.6, 3.1]}}, "from_the_gas": {"about": "Of an ideal gas that is trapped at every collision, and then either leaves or takes this step, on 15 sites a nm². It assumes a free way to where the path begins, which may be a ready hole in the layer, so the real chance may be orders of magnitude lower.", "collisions_per_site_and_s_at_10_Pa": [5300.0, 4800.0, 4500.0], "log10_chance_per_collision_if_the_way_in_is_free": {"rev-vdW-DF2": [0.0, 0.0, 0.0], "r²SCAN+rVV10": [0.0, 0.0, 0.0], "optB88-vdW": [0.0, 0.0, 0.0], "RPBE": [-16.1, -14.9, -14.1], "range": [16.1, 14.9, 14.1], "range_without_RPBE": [0.0, 0.0, 0.0]}}}, "in_rev-vdW-DF2": {"apart": {"Ni(Me-amd)2*": "Ni to 2 Al and 2 Ni; N to 1 Al (×3)"}, "along_the_path": {"before": {"eV_against_the_top_on_the_structures_mesh": -1.02, "parting_C13–H14_Å": 1.1, "bonded": "Ni to 2 Al and 2 Ni; N to 1 Al (×4)"}, "top": {"eV_against_the_top_on_the_structures_mesh": 0.0, "parting_C13–H14_Å": 1.7, "bonded": "Ni to 2 Al and 2 Ni; N to 1 Al (×4); C to 1 Ni; H to 1 Al and 1 Ni"}, "after": {"eV_against_the_top_on_the_structures_mesh": -0.31, "parting_C13–H14_Å": 2.31, "bonded": "Ni to 2 Al and 2 Ni; N to 1 Al (×4); C to 1 Ni; H to 1 Al and 2 Ni"}}, "at_the_top": {"bonds_to_the_slab_Å": {"Ni1–Ni(s)": [2.44, 2.55], "Ni1–Al(s)": [2.58, 2.66], "N6–Al(s)": [2.02], "N12–Al(s)": [1.94], "C13–Ni(s)": [2.25], "H14–Ni(s)": [1.54], "H14–Al(s)": [1.93], "N21–Al(s)": [2.03], "N27–Al(s)": [2.01]}, "own_bonds_Å": {"Ni1–N6": 1.93, "C2–N6": 1.48, "Ni1–C7": 2.15, "N6–C7": 1.4, "C7–C8": 1.51, "C7–N12": 1.37, "N12–C13": 1.42, "Ni1–N21": 1.97, "C17–N21": 1.48, "N21–C22": 1.39, "C22–C23": 1.51, "C22–N27": 1.33, "N27–C28": 1.47}, "bader_charge_e": -2.17, "bader_charges_e": {"Ni1": 0.23, "C2": 0.3, "N6": -1.25, "C7": 0.74, "C8": 0.03, "N12": -1.33, "C13": 0.23, "C17": 0.29, "N21": -1.27, "C22": 0.92, "C23": 0.01, "N27": -1.3, "C28": 0.32}, "work_function_eV": {"the_layer_alone": 4.25, "with_it": 3.37}, "wavenumbers_cm-1": "594i 64 86 90 107 111 120 136 154 161 171 172 182 190 199 207 220 236 244 253 273 278 302 347 356 391 398 417 424 472 497 513 522 537 604 608 700 787 788 941 946 973 985 1003 1010 1030 1069 1079 1082 1092 1101 1101 1128 1135 1147 1284 1288 1304 1346 1350 1371 1393 1396 1407 1410 1418 1419 1425 1427 1429 1435 1436 1446 1450 1483 1672 2899 2902 2911 2914 2938 2959 2965 2968 2969 2971 2991 2993 3000 3010 3024 3050 3064", "to_the_nearest_spectators_Å": ["H16–H(l) 2.11", "H15–H(l) 2.17", "N6–H(l) 2.57"]}}, "run_times": ["a search for a fragment's layers with the learned potential PET-MAD (255 atoms): 14,221 s on 16 vCPUs (Intel Xeon).", "anneals by molecular dynamics, and relaxations with a learned potential, and not DFT (151 atoms): 78 s on one shared H100.", "relaxations with a learned potential, and not DFT (151 atoms): 2 s on one shared H100.", "rev-vdW-DF2 relaxation of a slab in our DFT code, 4 runs (151 atoms): 219 to 571 s each on 16 vCPUs (AMD EPYC, Intel Xeon).", "rev-vdW-DF2 single point on a slab in our DFT code, with a search for lower electronic states, 3 runs (151 to 182 atoms): 136 to 860 s each on 16 vCPUs (Intel Xeon).", "a search for a fragment's poses with the learned potential PET-MAD (143 atoms): 3,121 s on 16 vCPUs (AMD EPYC).", "a search for a step's saddles with the learned potential PET-MAD, 4 runs (143 to 182 atoms): 844 to 3,118 s each on 16 vCPUs (AMD EPYC, Intel Xeon).", "a search for a fragment's poses among spectators with the learned potential PET-MAD (182 atoms): 2,370 s on 16 vCPUs (AMD EPYC).", "rev-vdW-DF2 search for a saddle and its ends in our DFT code, with the learned potential PET-MAD choosing the steps, 4 runs (182 atoms): 2,418 to 3,792 s each on 16 vCPUs (AMD EPYC, Intel Xeon).", "r²SCAN+rVV10 single point on a slab in our DFT code, with a search for lower electronic states, 2 runs (151 to 182 atoms): 260 to 606 s each on 16 vCPUs (AMD EPYC, Intel Xeon).", "optB88-vdW single point on a slab in our DFT code, with a search for lower electronic states, 2 runs (151 to 182 atoms): 134 to 206 s each on 16 vCPUs (Intel Xeon).", "RPBE single point on a slab in our DFT code, with a search for lower electronic states, 2 runs (151 to 182 atoms): 88 to 102 s each on 16 vCPUs (Intel Xeon).", "rev-vdW-DF2 force constants of an adsorbate by finite differences in our DFT code, 6 runs (182 atoms): 962 to 3,063 s each on 16 vCPUs (AMD EPYC, Intel Xeon)."]}